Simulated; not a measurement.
{"formula": "Li2BeI4", "space_group": "I-42m", "property": "refractive index and optical absorption", "method": {"name": "r²SCAN with spin–orbit coupling, by independent particles, with the shift that would give HSE06's gap without the coupling, and without excitons, local fields or phonons", "program": "dft", "known_error": "In our tests it missed 15 measured gaps of compounds of Tl, Pb or Bi by 0.4 eV on average, mostly too low, and eight refractive indices were 4% too high."}, "notes": ["Each transition is smeared by 0.1 eV, which limits how well an onset is placed.", "Local fields would lower the index and the absorption most for light polarised perpendicular to its layers. In our tests on four layered semiconductors, that index less the one within the layers was 0.2 to 0.6 too high, so a large birefringence may be half the real one, and a small one many times too small or of the wrong sign.", "The onsets rest on HSE06's gap, which is too narrow in such halides, and leave out excitons, which lower a real edge and so take back part of that error. In our tests on five, that gap lay from 1.5 eV under the measured edge of absorption to 0.3 above it.", "The remaining notes are on the crystal's structure and ground state.", "The gap of a halide in r²SCAN+rVV10 is typically 25 to 35% too narrow, by our tests.", "With spin–orbit coupling a gap in r²SCAN+rVV10 is usually too narrow, so it needn't be nearer the real one than the gap without."], "structure": {"cell": {"a": 6.641, "c": 10.681}, "sites": [["Li", "4c", 0, 0.5, 0], ["Be", "2a", 0, 0, 0], ["I", "8i", 0.2137, 0.2137, 0.13]], "relaxed_in": "r²SCAN+rVV10", "starting_structure": "a calculated one from the Alexandria database"}, "values": {"refractive_index_at_long_wavelengths": 1.87, "electronic_permittivity": 3.51, "refractive_index_at_589_nm": 1.92, "refractive_index_at_589_nm_by_polarisation": {"across c": 1.92, "along c": 1.91}, "birefringence_at_long_wavelengths": 0.016, "birefringence_at_589_nm": 0.017, "abbe_number": 27, "onset_of_direct_absorption_at_1_per_μm_eV": 5.4, "onset_above_band_gap_eV": 0.39, "onset_of_direct_absorption_at_10_per_μm_eV": 5.92, "direct_absorption_at_589_nm_per_μm": 0, "efficiency_of_an_ideal_solar_cell_0.5_μm_thick_by_direct_absorption_percent": 0.0}, "ground_state": {"method": "r²SCAN+rVV10", "program": "dft", "energy_above_hull_meV_per_atom": 25, "magnetic_order": "none"}, "notes_on_the_results": {"notes": ["Every transition is moved up by 0.47 eV, which without the coupling would make the least direct gap 5.30 eV, as in HSE06. The coupling narrows r²SCAN's least direct gap by 0.29 eV, to 4.54 eV, which the shift makes 5.01 eV. It narrows r²SCAN's band gap by 0.29 eV, and the same change turns the 5.30 eV in HSE06 into 5.01 eV.", "Direct absorption that is under 1 per μm, but can still matter in a thick piece, begins at the least direct gap of 5.01 eV.", "Some polarisation reaches 1 per μm at 5.34 eV, and at 5.45 eV all of them do, a spread of 0.12 eV. By axis, it is first reached at 5.45 eV across c and 5.34 eV along c.", "Up to 12 eV, the mean ε₂, smoothed by 0.1 eV, has a peak of 7.9 at 8.1 eV.", "Without the coupling, by the same functional and shift, absorption would reach 1 per μm at 5.69 eV, which is 0.39 eV above its band gap of 5.30 eV; the spread between polarisations would be 0.18 eV; the index at 589 nm would be 1.92; the Abbe number would be 28.1; a film's efficiency would be 0.0%."]}, "run_times": {"this_property": ["r²SCAN single point, 2 runs (7 atoms): 7 s (75 k-points) and 13 s (200 k-points) on 4 vCPUs (Intel Xeon).", "r²SCAN single point with band energies, 2 runs (7 atoms, 75 k-points): 8 s (bands at 3 k-points) and 17 s (bands at 49 k-points) on 4 vCPUs (Intel Xeon).", "HSE06 single point with band energies (7 atoms, 3×3×3 k-mesh, bands at 6 k-points): 17 s on 16 vCPUs (Intel Xeon).", "r²SCAN+SOC single point with band energies (7 atoms, 75 k-points, with a search for the band edges over many further k-points): 10 s on 16 vCPUs (Intel Xeon).", "r²SCAN+SOC single point with independent-particle optics (7 atoms, 75 k-points, 9,375-point k-mesh for the optics, 158 bands): 30 min on 16 vCPUs (Intel Xeon).", "r²SCAN single point with independent-particle optics (7 atoms, 75 k-points, 9,375-point k-mesh for the optics, 79 bands): 2.5 min on 16 vCPUs (Intel Xeon).", "r²SCAN single point with independent-particle optics (7 atoms, 75 k-points, 79 bands, k·p interpolation between the k-points): 34 s on 4 vCPUs (Intel Xeon).", "Together these used 8.9 vCPU-hours."]}}